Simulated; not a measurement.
{"formula": "YF3", "space_group": "Pnma", "property": "a dopant's or impurity's charge states, levels and formation energy", "of": {"defect": "Ca on Y's site"}, "series": ["Guests on Y's site in YF3 (Pnma)", "Ca on Y's site in different crystals"], "results": {"r²SCAN": {"method": {"name": "r²SCAN supercell at one k-point, searched from several starting structures in PBEsol, corrected for its size, and set against HSE06's band edges, with the energies of the states that are stable or nearly so from a larger supercell of 192 atoms", "program": "VASP 6.6.1 for the supercells and the alignment of the band edges, and our DFT code for the host's permittivities, gap in HSE06 and competing phases, with our own scripts for the search, the relaxations and the size correction", "known_error": "As it's run here, 23 levels of single acceptors were 0.20 eV from measured ones on average, or 48% of their mean depth, and mostly too deep. It gave no value for 1 more, which may be the harder ones. The tests of the method as it's run here weren't blind: the calculation, and our rules for which values count, were refined after results on those cases had been seen, though nothing was fitted to them. With earlier builds and no larger supercell, a blind test missed our pass mark on 15 acceptors, whose depths were 0.20 eV from measured ones on average (75% of the mean depth), and mostly too large. Localised holes have come out as much as 0.8 eV too deep, which for Zn in Ga₂O₃ was 108% of the measured depth. Formation energies were checked only for 8 interstitial 3d metals in Si, and were 0.43 eV (16%) from measured ones on average, and mostly too low.", "formation_energies": "They are VASP's, all shifted by under 0.01 eV, which is our DFT code's difference from it on single points at a charge of −1, each with its own elements. That is because VASP's PAW files here are lighter."}, "values": {"host_band_gap_in_HSE06_eV": 10.26, "stable_charges": [0, -1], "further_charges_may_be_stable": true, "transition_levels": [{"charges": "0/-1", "rests_on": "the carrier's orbital in the distorted cell without it, which avoids self-interaction", "above_valence_band_eV": 2.19, "below_conduction_band_eV": 8.07, "kind": "hole localised at the defect"}], "formation_energy_with_fermi_level_at_valence_band_top_eV": {"0": 1.07, "-1": 3.25}, "formation_energy_with_fermi_level_in_mid_gap_eV": -1.87, "growth_for_these_energies": {"favours_the_defect": "most", "chemical_potentials_from_elements_at_0_K_eV": {"Ca": -10.54, "Y": -14.71}, "in_equilibrium_with": ["F₂ gas at 1000 K and 1 bar", "solid CaF₂ from the Materials Project"]}, "unpaired_electrons": {"0": 1, "-1": 0}, "capture_of_a_carrier": {"charge_before": 0, "captures": "electron", "zero_phonon_line_eV": 8.07, "relaxation_energy_eV": 2.67, "mean_phonon_energy_meV": 54, "huang_rhys_factor": 49.2, "classical_barrier_to_nonradiative_capture_eV": 2.74, "emission_peak_if_radiative_eV": 5.4, "emission_width_at_300_K_eV": 1.01}}, "bader_charges": {"method": "Bader's partition of r²SCAN's density in our DFT code, on VASP's structures and spins, in units of e. They are usually much smaller than formal charges.", "by_the_cell's_charge": {"−1": {"guest": 1.71, "atom_that_it_replaces": 2.43, "nearest_neighbours": [{"element": "F", "count": 9, "mean_charge": -0.81, "in_the_perfect_crystal": -0.81}]}}}, "second_code": {"method": "Our DFT code repeated the stable states in r²SCAN as single points on VASP's structures and spins, with its own PAW files and its own energies of the elements. It then searched each for a lower electronic state, with the spin free and the atoms held. The structures, the band edges, any change in a larger supercell and any hydrogen-like estimate are taken from the first calculation, so those aren't checked. For a localised carrier only the closed shell at its structure was repeated, since its energy is taken from that.", "levels_above_valence_band": {"(0/−1)": {"VASP_eV": 2.19, "dft_eV": 2.18, "difference_as_percent_of_the_gap": -0.1}}, "formation_energy_from_the_elements_in_mid_gap": {"VASP_eV": 2.29, "dft_eV": 2.29, "difference_as_percent": -0.2}, "search_by_charge": {"−1": "It found no state more than 0.05 eV lower."}}}, "HSE06": {"method": {"name": "HSE06 supercell at one k-point, with the atoms relaxed from where r²SCAN left them after a search in PBEsol, and also from where the other hybrid did, and corrected for its size, with r²SCAN's changes of energy in a larger supercell of 192 atoms", "program": "Our DFT code, after the semilocal runs in VASP 6.6.1, with our own scripts for the search, the relaxations and the size correction", "known_error": "As it's run here, 22 levels of single acceptors were 0.12 eV from measured ones on average, or 29% of their mean depth. It gave no value for 2 more, which may be the harder ones. The tests of the method as it's run here weren't blind: the calculation, and our rules for which values count, were refined after results on those cases had been seen, though nothing was fitted to them. It usually binds a localised hole less deeply than the study in r²SCAN does."}, "values": {"host_band_gap_eV": 10.22, "stable_charges": [1, 0, -1], "further_charges_may_be_stable": true, "transition_levels": [{"charges": "+1/0", "above_valence_band_eV": 0.36, "below_conduction_band_eV": 9.87}, {"charges": "0/-1", "above_valence_band_eV": 1.04, "below_conduction_band_eV": 9.18}], "capture_of_a_carrier": {"charge_before": 0, "captures": "electron", "zero_phonon_line_eV": 9.18, "relaxation_energy_eV": 3.01, "mean_phonon_energy_meV": 58, "huang_rhys_factor": 52.1, "classical_barrier_to_nonradiative_capture_eV": 3.16, "emission_peak_if_radiative_eV": 6.17, "emission_width_at_300_K_eV": 1.09}}}, "DD-RSH-CAM": {"method": {"name": "DD-RSH-CAM supercell at one k-point, with the atoms relaxed from where r²SCAN left them after a search in PBEsol, and also from where the other hybrid did, and corrected for its size, with r²SCAN's changes of energy in a larger supercell of 192 atoms", "program": "Our DFT code, after the semilocal runs in VASP 6.6.1, with our own scripts for the search, the relaxations and the size correction", "known_error": "As it's run here, 20 levels of single acceptors were 0.53 eV from measured ones on average, or 122% of their mean depth, and mostly too deep. We count that as a miss. It gave no value for 4 more, which may be the harder ones. The tests of the method as it's run here weren't blind: the calculation, and our rules for which values count, were refined after results on those cases had been seen, though nothing was fitted to them. Localised holes have come out over 1 eV too deep, which for Li in MgO is over 150% of the measured depth."}, "values": {"host_band_gap_eV": 13.52, "stable_charges": [1, 0, -1], "further_charges_may_be_stable": true, "transition_levels": [{"charges": "+1/0", "above_valence_band_eV": 3.16, "below_conduction_band_eV": 10.36}, {"charges": "0/-1", "above_valence_band_eV": 3.23, "below_conduction_band_eV": 10.29}], "capture_of_a_carrier": {"charge_before": 0, "captures": "electron", "zero_phonon_line_eV": 10.29, "relaxation_energy_eV": 2.16, "mean_phonon_energy_meV": 40, "huang_rhys_factor": 53.6, "classical_barrier_to_nonradiative_capture_eV": 7.65, "emission_peak_if_radiative_eV": 8.13, "emission_width_at_300_K_eV": 0.86}}}}, "agreement": "The functionals r²SCAN, HSE06 and DD-RSH-CAM agree that this defect can turn negative (an acceptor level), but not on whether it can also turn positive (a donor level): in r²SCAN it is stable at a charge of 0 and −1; in HSE06 and DD-RSH-CAM at +1, 0 and −1. A level counts here however deep it is, and needn't dope the crystal. Further charges may be stable in each. Of the levels that can be compared, (+1/0) differs most: HSE06 and DD-RSH-CAM put it 4% and 23% of the way up their gaps, and differ by 19% of the gap. These results aren't independent: the hybrids start from r²SCAN's structures and spins, or from each other's, and try no other charge, and r²SCAN takes HSE06's band edges.", "formation_energy_from_the_elements_in_mid_gap": {"about": "The guest comes from its element at 0 K, and any atom that it replaces returns to its own, so no compound limits their chemical potentials. The Fermi level is in the middle of HSE06's gap, and each method has its own lowest charge there. The elements have r²SCAN's structures and magnetic orders in each method, but for weak moments and moves worth under 0.05 eV, and any change that r²SCAN found in a larger supercell is added in each. Unless it's noted otherwise, the r²SCAN and rev-vdW-DF2 values are VASP's, shifted by our DFT code's difference from it on single points in r²SCAN. The HSE06 value comes from the same code and supercells as its levels, with no dispersion forces. The rev-vdW-DF2 value comes from single points in VASP on r²SCAN's structures and spins, at each charge within 0.5 eV of the lowest in r²SCAN. HSE06's and rev-vdW-DF2's formation energies haven't been checked against measurements. HSE06's value rests on elemental Y, and a hybrid is poorly suited to a metal with partly filled d bands.", "r²SCAN": {"program": "VASP, shifted towards our DFT code", "charge": -1, "energy_eV": 2.29}, "HSE06": {"program": "our DFT code", "charge": -1, "energy_eV": 2.37, "by_charge_with_fermi_level_at_valence_band_top_eV": {"+1": 6.09, "0": 6.44, "−1": 7.49}}, "rev-vdW-DF2": {"program": "VASP, shifted towards our DFT code", "charge": -1, "energy_eV": 2.04}, "agreement": {"on_the_sign": "they agree", "spread_eV": 0.33, "spread_as_percent_of_the_mean_size": 15}}, "explaining_quantities": {"about": "These are for the first supercell, and the charges that came out stable, except those whose energy is only an estimate. Each functional relaxes from the last one's structure, and stops once it's predicted to gain under 8 meV more (16 in r²SCAN, after its first step), so distances may be a few hundredths of an Å off its own minimum, or still the last one's. One k-point can split bonds that should be equal, by as much as 6% for a soft centre in a narrow gap, and so a splitting of that size doesn't show a real distortion. A guest's move off its site may be false too. Orbitals are Kohn–Sham ones at the supercell's one k-point, which misses the band edges, and count from that functional's own valence-band top with no correction for the cell's charge, so they aren't transition levels. The nearest atoms needn't all be bonded.", "host_band_edges_on_r²SCAN's_structure_with_the_mean_potentials_aligned": {"r²SCAN": {"valence_band_top_eV": 0.0, "conduction_band_bottom_eV": 8.68}, "HSE06": {"valence_band_top_eV": -1.09, "conduction_band_bottom_eV": 9.17}}, "host_static_permittivity_in_r²SCAN_principal_values": [9.2, 9.3, 14.2], "r²SCAN": {"moments_and_shares": "within VASP's atomic spheres", "nearest_atoms_of_the_replaced_atom_Å": {"F": [2.29, 2.29, 2.29, 2.3, 2.3, 2.3, 2.3, 2.3, 2.5]}, "by_charge": {"0": {"nearest_atoms_Å": {"F": [2.24, 2.29, 2.29, 2.31, 2.35, 2.36, 2.39, 2.46, 2.67]}, "guest_off_its_site_Å": 0.21, "largest_move_of_a_host_atom_Å": 0.44, "percent_of_the_trapped_carrier_on_the_guest": 0}, "-1": {"no_atom_moved_in_this_functional": true, "nearest_atoms_Å": {"F": [2.35, 2.35, 2.36, 2.36, 2.37, 2.38, 2.38, 2.39, 2.67]}, "guest_off_its_site_Å": 0.05, "largest_move_of_a_host_atom_Å": 0.13, "the_cell's_moment_μB": 0, "highest_filled_orbital": {"eV": 0.15, "percent_on_the_guest": 0}, "lowest_empty_orbital": {"eV": 8.74, "percent_on_the_guest": 0}}}}, "HSE06": {"moments_and_shares": "Hirshfeld's and Voronoi's, in our DFT code", "nearest_atoms_of_the_replaced_atom_Å": {"F": [2.29, 2.29, 2.29, 2.3, 2.3, 2.3, 2.3, 2.3, 2.51]}, "by_charge": {"+1": {"nearest_atoms_Å": {"F": [2.28, 2.29, 2.32, 2.35, 2.36, 2.41, 2.42, 2.54, 2.55]}, "guest_off_its_site_Å": 0.19, "largest_move_of_a_host_atom_Å": 0.49, "the_cell's_moment_μB": 2, "moment_on_the_guest_μB": 0.0, "highest_filled_orbital": {"eV": 0.09, "percent_on_the_guest": 0}, "lowest_empty_orbital": {"eV": 2.36, "percent_on_the_guest": 0}}, "0": {"nearest_atoms_Å": {"F": [2.22, 2.27, 2.29, 2.31, 2.37, 2.38, 2.4, 2.47, 2.68]}, "guest_off_its_site_Å": 0.24, "largest_move_of_a_host_atom_Å": 0.45, "the_cell's_moment_μB": 1, "moment_on_the_guest_μB": 0.0, "highest_filled_orbital": {"eV": 0.06, "percent_on_the_guest": 0}, "lowest_empty_orbital": {"eV": 2.79, "percent_on_the_guest": 0}}, "-1": {"nearest_atoms_Å": {"F": [2.35, 2.35, 2.36, 2.36, 2.37, 2.37, 2.37, 2.39, 2.69]}, "guest_off_its_site_Å": 0.05, "largest_move_of_a_host_atom_Å": 0.13, "the_cell's_moment_μB": 0, "highest_filled_orbital": {"eV": 0.12, "percent_on_the_guest": 0}, "lowest_empty_orbital": {"eV": 10.31, "percent_on_the_guest": 0}}}}, "DD-RSH-CAM": {"moments_and_shares": "Hirshfeld's and Voronoi's, in our DFT code", "nearest_atoms_of_the_replaced_atom_Å": {"F": [2.27, 2.28, 2.29, 2.29, 2.29, 2.29, 2.31, 2.31, 2.55]}, "by_charge": {"+1": {"nearest_atoms_Å": {"F": [2.24, 2.25, 2.25, 2.29, 2.29, 2.46, 2.46, 2.48, 2.6]}, "guest_off_its_site_Å": 0.44, "largest_move_of_a_host_atom_Å": 0.28, "the_cell's_moment_μB": 2, "moment_on_the_guest_μB": 0.01, "highest_filled_orbital": {"eV": -0.01, "percent_on_the_guest": 0}, "lowest_empty_orbital": {"eV": 6.21, "percent_on_the_guest": 0}}, "0": {"nearest_atoms_Å": {"F": [2.27, 2.27, 2.38, 2.38, 2.4, 2.4, 2.41, 2.48, 2.58]}, "guest_off_its_site_Å": 0.15, "largest_move_of_a_host_atom_Å": 0.27, "the_cell's_moment_μB": 1, "moment_on_the_guest_μB": 0.0, "highest_filled_orbital": {"eV": 0.06, "percent_on_the_guest": 0}, "lowest_empty_orbital": {"eV": 6.05, "percent_on_the_guest": 0}}, "-1": {"nearest_atoms_Å": {"F": [2.36, 2.37, 2.37, 2.37, 2.37, 2.38, 2.38, 2.38, 2.74]}, "guest_off_its_site_Å": 0.06, "largest_move_of_a_host_atom_Å": 0.15, "the_cell's_moment_μB": 0, "highest_filled_orbital": {"eV": 0.02, "percent_on_the_guest": 0}, "lowest_empty_orbital": {"eV": 13.77, "percent_on_the_guest": 0}}}}}, "structure": {"host": {"relaxed_in": "r²SCAN", "relaxed_by": "our DFT code", "cell": {"a": 6.373, "b": 6.861, "c": 4.377}, "sites": [["Y", "4c", 0.1311, 0.25, 0.0619], ["F", "4c", 0.4773, 0.25, 0.9116], ["F", "8d", 0.1653, 0.5632, 0.8795]], "starting_structure": "a measured one from the Crystallography Open Database"}, "defect_in_r²SCAN": {"supercell_vectors_Å": [[6.373, -6.861, 4.377], [-6.373, -6.861, -4.377], [6.373, 0.0, -8.753]], "the_16_nearest_atoms_from_the_guest_by_charge_Å": {"0": [["F", 0.26, -2.11, -0.7], ["F", -1.93, -1.19, 0.34], ["F", -0.94, 0.2, -2.08], ["F", 1.38, -1.08, 1.51], ["F", 1.08, 1.68, 1.23], ["F", 0.43, 2.26, -0.54], ["F", -1.85, 1.47, 0.33], ["F", 2.4, 0.17, -0.49], ["F", -0.98, 0.15, 2.48], ["F", 1.36, -1.1, -2.84], ["F", 1.36, 1.47, -2.83], ["Y", -3.09, 0.17, 1.73], ["Y", 3.26, 0.12, 1.69], ["Y", -1.64, -3.28, -0.47], ["F", -0.66, -3.28, 1.61], ["Y", -1.65, 3.59, -0.41]], "-1": [["F", 0.2, 2.21, -0.76], ["F", 0.2, -2.21, -0.76], ["F", 1.31, -1.31, 1.46], ["F", 1.31, 1.31, 1.46], ["F", -1.01, 0.0, -2.14], ["F", -1.96, -1.31, 0.31], ["F", -1.96, 1.31, 0.31], ["F", 2.32, 0.0, -0.58], ["F", -1.07, 0.0, 2.45], ["F", 1.29, -1.28, -2.93], ["F", 1.29, 1.28, -2.93], ["Y", 3.14, 0.0, 1.66], ["Y", -3.17, 0.0, 1.68], ["Y", -1.69, -3.4, -0.48], ["Y", -1.68, 3.4, -0.48], ["F", -0.72, 3.44, 1.6]]}}}, "notes": {"on all the methods": ["Charges from +3 to −1 were calculated, in a supercell of 96 atoms whose images lie 10.3 Å apart. There, at one mean-value k-point, away from Γ, VASP relaxed 45 defect structures with PBEsol, and then, with r²SCAN, the best at each charge that the defect held. A relaxation stops, often at its first step in the second functional, once it is predicted to gain under 4 meV more in the first or 8 meV in the second (16 after its first step), and that gain is counted. One that runs out of steps may have up to 50 meV left. The size correction (after Kumagai and Oba) uses a static permittivity of 9.2 to 14.2 by axis. Of the structures in PBEsol, 4 began from random distortions, at a charge of −1. Where PBEsol left other forms near the best there, the lowest few were relaxed in r²SCAN too. That stage found no clearly lower state that is counted.", "At a charge of +1 at least one starting structure didn't settle, or moved atoms too far out for this cell, and is left out.", "Only the nearest neighbours are listed, so longer bonds may be left out.", "Every value leaves out spin–orbit coupling, which in r²SCAN hardly changes the host's gap.", "The host was relaxed with its symmetry kept. On a coarser k-mesh that both codes took, VASP's gap with the supercell's PAW files differs from our DFT code's in HSE06 by −0.010 eV (−0.1%), and in DD-RSH-CAM by −0.026 eV (−0.2%).", "DD-RSH-CAM's share of exact exchange comes from the electronic permittivity in r²SCAN, and wasn't made self-consistent. Fitted to the screening in the random-phase approximation on r²SCAN's bands, its inverse range is 1.52 Å⁻¹.", "The search can still miss a lower structure. In 91 settled defects of a random sample, twelve further random starting structures at each charge that they held lowered the least energy at some Fermi level by over 0.1 eV in 11, in r²SCAN's first supercell. The median of those falls was 0.4 eV (17% of the gap), and the largest 1.9 eV. Counting unstable charges too, 27 of 424 states fell by over 0.1 eV. This record's values include no such further random structures.", "To scale any error here, 0.1 eV is 0.98% of this crystal's gap in HSE06. The tests and other runs of ours that the methods' notes cite mostly used earlier builds of the programs."], "on r²SCAN": ["Aligned by the mean electrostatic potential, HSE06's valence-band top lies 1.09 eV below r²SCAN's, and its conduction-band bottom 0.48 eV above r²SCAN's, whose gap is 8.68 eV with the supercell's settings. Unless it is said below, a deep level stays put while those edges move, so its depth changes by that edge's shift.", "With r²SCAN, VASP also relaxed the states that are stable or nearly so in a larger supercell, of 192 atoms whose images lie 13.7 Å apart, and corrected them likewise. That changed their energies by +0.03 eV at 0 with the hole trapped and +0.02 eV at −1. The results include those changes, while the structures and the relaxation that follows a capture are the first cell's. Any other charge takes the change of the nearest one that was repeated without a trapped carrier. Counting from the valence-band top, the first cell alone gave (0/−1) at 2.19 eV.", "At the level (0/−1) the hole is localised on a pair of F that were 2.64 Å apart. Its energy is taken from the orbital that it empties, in the distorted cell with that orbital filled, since r²SCAN would spread it out, and moves with the valence-band top from r²SCAN to HSE06. It isn't known whether the defect can turn positive, since no starting structure put a second hole into the first one's distortion.", "At a charge of −1, it has 9 F at 2.35 to 2.67 Å, where Y had 9 F at 2.29 to 2.50 Å. At a charge of 0 the defect has the localised hole. It is shared by two F, which close from 2.64 to 1.97 Å and hold 52% and 41% of its orbital.", "At a charge of 0 the defect can capture an electron from the conduction-band bottom, which frees 8.07 eV. The atoms then move, by 3.8 amu^½ Å in mass-weighted distance, and give 2.67 eV to phonons, so the emission peaks at 5.40 eV. Of that relaxation, 0.55 eV is the correction for the cell's size, mostly for the ions' polarisation beyond it. The motion and its forces are only those within the cell. By the forces that set off that motion, the phonons' mean energy is 54 meV, and so the Huang–Rhys factor is 49. That makes the band 0.90 eV wide at half its height in the cold, and 1.01 eV at 300 K. The two states' parabolas cross 2.7 eV up, which is the classical barrier to capture without light. Any error in HSE06's gap passes into these energies. Stiff modes rule the phonons' mean energy, so the Huang–Rhys factor is a lower bound. The electron is taken from its band's edge, though by this method it first traps itself in this crystal, by 1.32 eV, which would lower the zero-phonon line by as much. In our tests of an earlier version of this method in GaN, emission peaks were 0.15 to 0.9 eV too low, or 4 to 26% of its gap.", "By this method a hole also traps itself in the perfect crystal, by 1.56 eV, so no more than the rest of its depth binds it to the defect.", "F₂ is taken as no richer than at 1000 K and 1 bar, and all else is at 0 K. With the Fermi level less than 7.00 eV below the conduction-band bottom its energy is below zero, so it would form until it had pushed the Fermi level back.", "HSE06 often makes so wide a gap too narrow, by a few tenths of an eV or, in the widest, by over 2 eV, so levels may lie further from one edge or both than is given, and one just inside the true gap may be missed. The edges' error also passes into the formation energies of charged states, and of those with a shallow or localised carrier.", "The chemical potentials rest on energies at 0 K in r²SCAN, by our DFT code, of the elements, the host and any competing phases, each relaxed within its symmetry and searched for lower magnetic states in small cells. Those phases were picked from lists of known and predicted crystals by earlier calculations and learned potentials' estimates, so one may have been missed. Unmeasured cells that seem to be only the host with a little of the guest weren't counted."], "on HSE06": ["Our DFT code then relaxed the perfect cell and five of the defect's structures in HSE06, on the same lattice. The perfect cell's atoms moved by up to 0.01 Å, which gained 0.02 eV, and the defect's structures were given the same moves beforehand. The valence-band top and the gap of 10.23 eV are HSE06's by our DFT code for the crystal's own cell, whose atoms were relaxed likewise, but on a k-mesh and with its symmetry kept. That narrowed the gap by 0.03 eV.", "At each structure's end our DFT code searched for a lower electronic state, with the net spin free. The atoms were held in that search, so it can miss a state that is lower only once they have moved. For the states that count it found none more than 0.03 eV lower.", "At a charge of +1 the defect was also relaxed from the structure and spin that it has in DD-RSH-CAM, which gave no clearly lower state that it holds tightly.", "With r²SCAN, VASP also relaxed the states that are stable or nearly so in a larger supercell, of 192 atoms whose images lie 13.7 Å apart, and corrected them likewise. That changed their energies by +0.03 eV at 0 and +0.02 eV at −1. HSE06 wasn't run in that cell, and its energies at those charges are given the same changes. Any other charge takes the change of the nearest one that was repeated without a trapped carrier. Where its own hole is spread and not trapped, that state takes the change of the one without it.", "As the Fermi level rises through the gap, the defect's charge goes from +1 to 0, then −1. (+1/0) lies 0.36 eV above the valence-band top and 9.87 eV below the conduction-band bottom. (0/−1) lies 1.04 eV above the valence-band top and 9.18 eV below the conduction-band bottom.", "Counting from the valence-band top, the study from r²SCAN's energies, in HSE06's gap of 10.26 eV on r²SCAN's structure, has (0/−1) at 2.19 eV. That study's energy at a charge of 0 isn't plain r²SCAN's, whose self-interaction tends to spread a carrier. The trapped hole's energy is taken from its orbital, as calculated in the same structure without that carrier.", "At a charge of −1, it has 9 F at 2.35 to 2.69 Å, where Y had 9 F at 2.29 to 2.51 Å. At a charge of 0, with one unpaired electron and 94% of the atoms' spin on two F, it has 9 F at 2.22 to 2.68 Å, where Y had 9 F at 2.29 to 2.51 Å. At a charge of +1, with two unpaired electrons and 95% of the atoms' spin on four F, it has 9 F at 2.28 to 2.55 Å, where Y had 9 F at 2.29 to 2.51 Å.", "The defect's own relaxation in HSE06 gained 0.89 eV at +1, 0.02 eV at 0 and 0.00 eV at −1. With self-interaction taken out, the study in r²SCAN traps a hole 2.19 eV from the valence-band top, at a charge of 0. Methods can differ by half an eV or more on such a carrier, even on one structure.", "At a charge of 0 the defect can capture an electron from the conduction-band bottom, which frees 9.18 eV. The atoms then move, by 4.0 amu^½ Å in mass-weighted distance, and give 3.01 eV to phonons, so the emission peaks at 6.17 eV. Of that relaxation, 0.56 eV is the correction for the cell's size, mostly for the ions' polarisation beyond it. The motion and its forces are only those within the cell. By the forces that set off that motion, the phonons' mean energy is 58 meV, and so the Huang–Rhys factor is 52. That makes the band 0.98 eV wide at half its height in the cold, and 1.09 eV at 300 K. The two states' parabolas cross 3.2 eV up, which is the classical barrier to capture without light. Any error in HSE06's gap passes into these energies. Stiff modes rule the phonons' mean energy, so the Huang–Rhys factor is a lower bound. This hybrid's light, as it's calculated here, wasn't checked against measurement.", "No starting structure put a second hole into the first one's distortion, so a state with two may lie lower than any here, which would deepen its level or add one.", "HSE06 often makes so wide a gap too narrow, by a few tenths of an eV or, in the widest, by over 2 eV, so levels may lie further from one edge or both than is given, and one just inside the true gap may be missed.", "The search can miss holes that are trapped on separate anions, and the hybrid was given a further start for them only where its notes say so, on one choice of atoms. So a state with several holes may lie lower than any here, by some tenths of an eV or more, which would move or add levels on the valence band's side."], "on DD-RSH-CAM": ["Our DFT code then relaxed the perfect cell and five of the defect's structures in DD-RSH-CAM, on the same lattice. The perfect cell's atoms moved by up to 0.03 Å, which gained 0.12 eV, and the defect's structures were given the same moves beforehand. The valence-band top and the gap of 13.52 eV are DD-RSH-CAM's by our DFT code for the crystal's own cell, whose atoms were relaxed likewise, but on a k-mesh and with its symmetry kept. That narrowed the gap by 0.08 eV. DD-RSH-CAM's share of exact exchange falls from 100% at short range to 39% at long range, which is the inverse of the crystal's electronic permittivity, and is half way between at 0.3 Å.", "At each structure's end our DFT code searched for a lower electronic state, with the net spin free. The atoms were held in that search, so it can miss a state that is lower only once they have moved. For the states that count it found none more than 0.03 eV lower.", "At a charge of +1 the defect was also relaxed from the structure and spin that it has in HSE06, which gave no clearly lower state that it holds tightly.", "With r²SCAN, VASP also relaxed the states that are stable or nearly so in a larger supercell, of 192 atoms whose images lie 13.7 Å apart, and corrected them likewise. That changed their energies by +0.03 eV at 0 and +0.02 eV at −1. DD-RSH-CAM wasn't run in that cell, and its energies at those charges are given the same changes. Any other charge takes the change of the nearest one that was repeated without a trapped carrier. Where its own hole is spread and not trapped, that state takes the change of the one without it.", "As the Fermi level rises through the gap, the defect's charge goes from +1 to 0, then −1. (+1/0) lies 3.16 eV above the valence-band top and 10.36 eV below the conduction-band bottom. (0/−1) lies 3.23 eV above the valence-band top and 10.29 eV below the conduction-band bottom.", "Counting from the valence-band top, the study from r²SCAN's energies, in HSE06's gap of 10.3 eV, has (0/−1) at 2.19 eV. That puts (0/−1) 8.07 eV below HSE06's conduction-band bottom. That study's energy at a charge of 0 isn't plain r²SCAN's, whose self-interaction tends to spread a carrier. The trapped hole's energy is taken from its orbital, as calculated in the same structure without that carrier.", "At a charge of −1, it has 9 F at 2.36 to 2.74 Å, where Y had 9 F at 2.27 to 2.55 Å. At a charge of 0, with one unpaired electron and 93% of the atoms' spin on one F, it has 9 F at 2.27 to 2.58 Å, where Y had 9 F at 2.27 to 2.55 Å. At a charge of +1, with two unpaired electrons and 94% of the atoms' spin on two F, it has 9 F at 2.24 to 2.60 Å, where Y had 9 F at 2.27 to 2.55 Å, and lies 0.4 Å off the site.", "The defect's own relaxation in DD-RSH-CAM gained 2.84 eV at +1, 1.35 eV at 0 and 0.01 eV at −1. With self-interaction taken out, the study in r²SCAN traps a hole 2.19 eV from the valence-band top, at a charge of 0. Methods can differ by half an eV or more on such a carrier, even on one structure.", "At a charge of 0 the defect can capture an electron from the conduction-band bottom, which frees 10.29 eV. The atoms then move, by 4.7 amu^½ Å in mass-weighted distance, and give 2.16 eV to phonons, so the emission peaks at 8.13 eV. Of that relaxation, 0.58 eV is the correction for the cell's size, mostly for the ions' polarisation beyond it. The motion and its forces are only those within the cell. By the forces that set off that motion, the phonons' mean energy is 40 meV, and so the Huang–Rhys factor is 54. That makes the band 0.69 eV wide at half its height in the cold, and 0.86 eV at 300 K. The two states' parabolas cross 7.7 eV up, which is the classical barrier to capture without light. Any error in DD-RSH-CAM's gap passes into these energies. Stiff modes rule the phonons' mean energy, so the Huang–Rhys factor is a lower bound. This hybrid's light, as it's calculated here, wasn't checked against measurement.", "No starting structure put a second hole into the first one's distortion, so a state with two may lie lower than any here, which would deepen its level or add one.", "The charge 0 is stable by only 0.03 eV, which is within this method's error, so it may not be stable at all. In our tests on seven alkali halides, DD-RSH-CAM's gap was within 0.45 eV of the measured one in five, and 0.8 and 1.3 eV too wide in the two fluorides. So this gap may be too wide, and levels may lie nearer one edge or both than is given.", "The search can miss holes that are trapped on separate anions, and the hybrid was given a further start for them only where its notes say so, on one choice of atoms. So a state with several holes may lie lower than any here, by some tenths of an eV or more, which would move or add levels on the valence band's side."]}, "run_times": ["HSE06 single point, with a search for lower states, in our DFT code, 2 runs (96 atoms): 205 to 589 s each on 8 vCPUs (AMD EPYC).", "HSE06 relaxation, with a search for lower states, in our DFT code, 7 runs (96 atoms): 277 to 7,567 s each on 8 vCPUs (AMD EPYC, Intel Xeon).", "HSE06 band edges of the host in our DFT code (16 atoms): 16 s on 16 vCPUs (AMD EPYC).", "HSE06 relaxation of the host's own cell in our DFT code (16 atoms): 85 s on 8 vCPUs (AMD EPYC).", "HSE06 band edges of the host in our DFT code (16 atoms): 59 s on 8 vCPUs (AMD EPYC).", "DD-RSH-CAM single point, with a search for lower states, in our DFT code, 2 runs (96 atoms): 515 to 983 s each on 8 vCPUs (AMD EPYC).", "DD-RSH-CAM relaxation, with a search for lower states, in our DFT code, 6 runs (96 atoms): 832 to 9,703 s each on 8 vCPUs (AMD EPYC, Intel Xeon).", "DD-RSH-CAM band edges of the host in our DFT code (16 atoms): 34 s on 16 vCPUs (AMD EPYC).", "DD-RSH-CAM relaxation of the host's own cell in our DFT code (16 atoms): 115 s on 8 vCPUs (AMD EPYC).", "DD-RSH-CAM band edges of the host in our DFT code (16 atoms): 91 s on 8 vCPUs (AMD EPYC).", "HSE06 single point of a reference in our DFT code, 2 runs (1 to 2 atoms): 13 to 32 s each on 8 vCPUs (AMD EPYC).", "r²SCAN single point, with a search for lower states, in our DFT code, 3 runs (96 atoms): 74 to 218 s each on 8 vCPUs (AMD EPYC, Intel Xeon).", "r²SCAN single point of a reference in our DFT code, 2 runs (1 to 2 atoms): 3 to 7 s each on 8 vCPUs (AMD EPYC)."]}